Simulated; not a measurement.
{"material": "amorphous SiO₂/largely crystalline HfO₂ with an oxide layer of 75% Gd and 25% Mg", "family": "dipole layers between amorphous silica and largely crystalline hafnia", "design": {"dopant": "Gd", "codopant": "Mg", "share": 25}, "added_cations_1e14_per_cm2": {"Gd": 5.44, "Mg": 1.81}, "method": "Learned potentials made this structure. NEP89 quenched the two films, and PET-MAD relaxed them, and then, with every mass set to 25 u, melted the middle of the stack at 5000 K, held it at 3200 K for 4.5 ps, cooled it to 1400 K in 9 ps and then to 100 K, and relaxed it. r²SCAN in VASP at 420 eV (PAW, Γ point, dipole correction) then relaxed it for up to 12 steps, towards 0.12 eV/Å. Atoms tagged 0 stayed where the potentials put them, and those tagged 2 moved as one body. A threshold shift is the vacuum step of a blank, which is the same stack with a layer of HfO₂, less this stack's. The learned potential is poor for open 4f shells, so it melted Y in place of Gd, and only the DFT relaxation tells the two apart. There Gd is trivalent, with its 4f electrons held in the core, so their levels are left out of the gap. Our DFT code has no PAW file of Eu, Gd or Yb with 4f in the core, so VASP calculated these cells. The undoped ones are our DFT code's.", "check_against_measurements": "This method missed its check: for six elements, differences between mean shifts were 0.32 V off, where 0.25 was allowed and predicting no change gives 0.44. That supports a large change's direction, and not its size. The other quantities are unchecked. Measured with Gd alone, in other stacks: about −0.35 V from a cap of unknown dose, though +0.11 V without the gate's silicon overlayer (Caraveo-Frescas et al., Applied Physics Letters, 2012).", "limits": "There is no silicon channel, gate metal or fixed charge, and the layer was put at the interface by hand. The potentials have no explicit long-range electrostatics. PET-MAD's energies favour large dipoles more than r²SCAN's do, so it probably exaggerates differences between layers. The slab's free faces can set its gap. The melt's height is fixed by an assumed volume for each oxide, which the added thickness mostly repeats.", "note": "This is one small glass. Its step scatters from glass to glass by 0.6 to 1.2 V, depending on the layer, so only the mean of many is a prediction. A state's shares are of its weight inside VASP's PAW spheres, and another division would give other shares.", "zero_of_the_shifts": "The blank only adds HfO₂ to HfO₂, which should shift nothing, yet its vacuum step lies 0.26 ± 0.05 V from that of the stack with no layer, for an unknown cause. So the zero of these shifts is unsure by about that much, and those from the blank were mostly more negative than the measured ones.", "threshold_shift_of_all_cells_V": {"mean": -0.456, "standard_error": 0.075, "cells": 126, "mean_from_the_stack_with_no_layer": -0.186}, "r2SCAN": {"vacuum_step_hafnia_less_silica_eV": -0.162, "slab_gap_eV": 3.88, "highest_filled_state_shares": {"O": 0.92, "Si": 0.0, "Hf": 0.08, "Mg": 0.0, "Gd": 0.0}, "lowest_empty_state_shares": {"O": 0.51, "Si": 0.29, "Hf": 0.02, "Mg": 0.03, "Gd": 0.16}, "threshold_shift_V": -1.629, "largest_force_left_eV_per_angstrom": 0.168, "dopants": {"Gd": {"effective_coordination_number": 5.05, "oxygen_bond_angstrom": 2.29, "share_of_its_oxygens_on_Si": 0.6, "share_of_its_oxygens_on_Hf": 0.44}, "Mg": {"effective_coordination_number": 3.95, "oxygen_bond_angstrom": 2.008, "share_of_its_oxygens_on_Si": 1.0, "share_of_its_oxygens_on_Hf": 0.0}}, "Si_O_Si_bridges": 39, "oxygens_on_one_Si": 19, "O_O_bonds": 0}, "structure_from_the_learned_potentials": {"cell_angstrom": [10.5, 10.5, 29.0], "elements": "O O Si O Si O Si O O O O Si O Si O O Si O O O O O O Si O O O O Si O O O Si Si Si O O Si O O Si O Si O O Si Si O O Si O Si Si O Si Si O O O O O O O O O O O Si O O Si Si Hf O O Hf O Hf Hf O O O O O O Hf O Hf O O O O O Hf Hf O Hf Hf O O Hf Hf O O Hf Hf Hf O O Hf O Hf O O O O O O Hf Hf O O O Hf O Hf O O O O O O O O O O O O Hf O O O Hf Hf Mg Gd Gd O O Gd Mg O O O O O Gd O Gd O O Gd O", "tags": "1110001100010010101011111100111101111010010011000101000010111001101101012222221122122222112122221221112112112121112222121212112111211111211211211111111111111111111", "positions_angstrom": [[7.171, 2.462, 10.302], [4.683, 3.476, 11.908], [0.88, 6.048, 10.848], [10.055, 2.446, 8.956], [4.059, 4.326, 6.006], [10.076, 6.903, 7.798], [5.844, 4.633, 12.004], [6.134, 10.316, 15.054], [9.13, 8.247, 5.919], [6.52, 6.773, 7.761], [8.006, 0.011, 5.851], [5.406, 7.65, 11.617], [5.602, 4.932, 5.94], [1.937, 6.441, 5.698], [1.192, 7.295, 9.768], [5.473, 0.71, 6.588], [2.865, 9.335, 15.618], [7.048, 4.171, 7.993], [9.293, 9.085, 11.935], [9.766, 10.467, 7.704], [9.148, 0.28, 10.147], [5.625, 7.811, 9.969], [4.012, 8.364, 12.07], [4.041, 2.114, 12.463], [4.968, 2.861, 9.077], [10.116, 6.488, 11.858], [3.003, 5.303, 5.16], [2.064, 6.485, 7.323], [4.688, 0.645, 15.018], [9.604, 7.515, 14.177], [2.191, 3.195, 9.35], [1.191, 8.328, 12.789], [3.913, 1.186, 6.432], [8.267, 9.462, 10.731], [6.491, 3.613, 9.422], [6.646, 8.128, 12.478], [2.132, 5.731, 11.751], [9.46, 9.825, 6.214], [6.357, 4.856, 10.457], [7.665, 1.368, 8.046], [1.809, 9.397, 5.955], [8.155, 8.206, 9.708], [6.841, 5.403, 6.937], [6.835, 9.361, 7.964], [5.122, 1.271, 13.395], [0.662, 3.184, 9.924], [6.793, 7.977, 8.82], [0.389, 10.054, 5.43], [3.007, 0.001, 5.723], [7.651, 0.538, 15.25], [3.948, 2.685, 5.714], [3.448, 2.997, 8.421], [1.074, 7.456, 8.158], [0.328, 6.162, 5.393], [9.141, 1.09, 8.72], [9.542, 6.713, 6.271], [10.335, 3.008, 13.727], [3.537, 4.511, 7.487], [3.839, 1.056, 11.244], [4.587, 4.676, 14.741], [0.28, 4.761, 10.034], [3.166, 1.264, 7.878], [1.465, 8.93, 7.518], [0.602, 2.329, 11.245], [5.084, 6.082, 12.18], [2.218, 7.992, 5.193], [6.915, 10.289, 11.103], [10.144, 7.906, 12.701], [8.254, 5.712, 6.158], [8.504, 10.158, 16.326], [6.946, 0.243, 7.094], [1.159, 2.06, 13.972], [9.822, 8.952, 23.403], [2.819, 2.455, 21.834], [8.068, 4.859, 23.829], [8.071, 1.045, 22.314], [9.817, 2.457, 21.831], [4.57, 1.045, 22.317], [6.415, 3.781, 15.197], [10.173, 9.424, 18.452], [2.819, 7.702, 21.818], [1.07, 10.097, 23.835], [8.082, 6.538, 20.21], [8.074, 10.101, 23.835], [9.821, 5.175, 22.015], [6.321, 8.954, 23.407], [6.319, 10.429, 22.025], [1.072, 6.29, 22.297], [3.041, 6.671, 18.15], [7.45, 2.1, 15.559], [4.567, 10.1, 23.84], [2.473, 9.577, 18.874], [9.826, 7.703, 21.815], [2.821, 3.708, 23.416], [6.32, 3.711, 23.411], [8.068, 2.415, 23.786], [2.903, 2.682, 19.763], [9.819, 3.709, 23.413], [9.822, 10.429, 22.019], [2.698, 2.474, 13.328], [4.49, 0.207, 18.492], [7.927, 5.376, 17.584], [4.572, 2.413, 23.791], [0.771, 0.642, 13.279], [6.379, 7.716, 19.762], [1.071, 1.044, 22.313], [9.925, 2.681, 19.691], [2.858, 1.547, 18.065], [1.07, 7.654, 23.773], [9.582, 7.866, 19.671], [1.071, 4.853, 23.831], [3.054, 3.572, 15.531], [2.994, 4.291, 17.353], [4.327, 1.189, 20.203], [6.32, 5.176, 22.009], [8.073, 7.66, 23.768], [6.316, 2.456, 21.83], [2.822, 5.173, 22.017], [2.99, 7.874, 19.7], [8.071, 6.294, 22.295], [1.402, 9.672, 16.284], [4.572, 4.857, 23.831], [6.282, 6.585, 18.123], [2.82, 8.951, 23.405], [9.933, 1.527, 18.007], [8.257, 0.232, 18.442], [1.066, 2.41, 23.788], [4.621, 6.543, 20.177], [9.019, 7.119, 17.868], [1.045, 1.254, 20.085], [6.322, 7.706, 21.816], [7.874, 9.108, 19.618], [0.986, 6.965, 19.882], [6.113, 4.307, 17.189], [1.187, 3.814, 19.584], [9.169, 4.244, 18.606], [4.574, 7.66, 23.768], [4.832, 8.96, 19.42], [4.604, 5.276, 18.301], [2.82, 10.428, 22.022], [1.86, 4.879, 14.574], [8.359, 1.366, 20.094], [4.571, 6.292, 22.296], [1.158, 0.391, 18.085], [6.553, 9.951, 13.044], [10.152, 5.199, 14.463], [9.418, 1.507, 12.276], [0.227, 6.169, 16.294], [6.368, 0.538, 18.024], [1.16, 5.446, 18.083], [5.703, 1.162, 10.379], [1.56, 2.141, 15.536], [6.857, 4.218, 13.182], [8.118, 4.946, 15.642], [3.319, 10.348, 14.317], [4.058, 10.133, 16.464], [2.486, 9.903, 12.266], [4.361, 3.964, 19.668], [3.179, 6.342, 13.534], [8.194, 0.367, 13.734], [3.025, 7.844, 15.153], [10.04, 8.293, 16.215], [4.625, 2.135, 15.677]]}, "structure_after_r2SCAN": {"cell_angstrom": [10.5, 10.5, 29.0], "elements": "O O Si O Si O Si O O O O Si O Si O O Si O O O O O O Si O O O O Si O O O Si Si Si O O Si O O Si O Si O O Si Si O O Si O Si Si O Si Si O O O O O O O O O O O Si O O Si Si Hf O O Hf O Hf Hf O O O O O O Hf O Hf O O O O O Hf Hf O Hf Hf O O Hf Hf O O Hf Hf Hf O O Hf O Hf O O O O O O Hf Hf O O O Hf O Hf O O O O O O O O O O O O Hf O O O Hf Hf Mg Gd Gd O O Gd Mg O O O O O Gd O Gd O O Gd O", "tags": "1110001100010010101011111100111101111010010011000101000010111001101101012222221122122222112122221221112112112121112222121212112111211111211211211111111111111111111", "positions_angstrom": [[7.17, 2.605, 10.37], [4.486, 3.826, 11.879], [0.832, 6.036, 10.898], [10.055, 2.446, 8.956], [4.059, 4.326, 6.006], [10.076, 6.903, 7.798], [5.667, 4.948, 11.951], [6.017, 10.682, 14.972], [9.13, 8.247, 5.919], [6.52, 6.773, 7.761], [8.006, 0.011, 5.851], [5.275, 7.941, 11.538], [5.602, 4.932, 5.94], [1.937, 6.441, 5.698], [1.157, 7.212, 9.749], [5.473, 0.71, 6.588], [2.762, 9.748, 15.536], [7.048, 4.171, 7.993], [9.215, 9.236, 11.906], [9.766, 10.467, 7.704], [9.058, 0.321, 10.132], [5.556, 7.923, 9.895], [3.966, 8.81, 11.943], [3.906, 2.431, 12.405], [4.976, 2.908, 9.082], [10.075, 6.609, 11.849], [3.003, 5.303, 5.16], [2.064, 6.485, 7.323], [4.576, 1.031, 14.923], [9.49, 7.79, 14.063], [2.179, 3.257, 9.295], [1.15, 8.526, 12.684], [3.913, 1.186, 6.432], [8.136, 9.537, 10.745], [6.471, 3.718, 9.453], [6.576, 8.331, 12.386], [2.087, 5.826, 11.818], [9.46, 9.825, 6.214], [6.253, 5.012, 10.409], [7.665, 1.368, 8.046], [1.809, 9.397, 5.955], [8.111, 8.233, 9.754], [6.841, 5.403, 6.937], [6.835, 9.361, 7.964], [5.021, 1.662, 13.345], [0.711, 3.084, 9.947], [6.793, 7.977, 8.82], [0.389, 10.054, 5.43], [3.007, 0.001, 5.723], [7.504, 0.963, 15.108], [3.948, 2.685, 5.714], [3.461, 3.014, 8.415], [1.074, 7.456, 8.158], [0.328, 6.162, 5.393], [9.141, 1.09, 8.72], [9.542, 6.713, 6.271], [10.263, 3.302, 13.519], [3.537, 4.511, 7.487], [3.79, 1.361, 11.184], [4.391, 5.016, 14.78], [0.249, 4.619, 10.277], [3.166, 1.264, 7.878], [1.465, 8.93, 7.518], [0.752, 2.012, 11.123], [4.902, 6.392, 12.08], [2.218, 7.992, 5.193], [6.798, 10.421, 11.031], [10.108, 8.083, 12.61], [8.254, 5.712, 6.158], [8.402, 10.674, 16.203], [6.946, 0.243, 7.094], [1.019, 2.325, 13.948], [9.7, 9.721, 23.196], [2.697, 3.224, 21.627], [7.946, 5.628, 23.623], [7.949, 1.814, 22.108], [9.695, 3.226, 21.624], [4.448, 1.814, 22.111], [6.261, 4.232, 15.193], [10.071, 10.141, 18.307], [2.697, 8.472, 21.611], [0.948, 10.866, 23.628], [7.948, 7.283, 20.027], [7.952, 10.87, 23.629], [9.699, 5.944, 21.808], [6.199, 9.722, 23.2], [6.197, 11.198, 21.819], [0.95, 7.059, 22.091], [2.941, 7.386, 17.996], [7.32, 2.539, 15.356], [4.445, 10.869, 23.634], [2.361, 10.332, 18.7], [9.704, 8.472, 21.608], [2.699, 4.477, 23.209], [6.198, 4.48, 23.204], [7.946, 3.184, 23.58], [2.767, 3.414, 19.55], [9.697, 4.478, 23.206], [9.7, 11.198, 21.812], [2.528, 2.673, 13.248], [4.375, 0.93, 18.309], [7.783, 6.003, 17.48], [4.45, 3.182, 23.584], [0.552, 0.859, 13.418], [6.254, 8.442, 19.57], [0.949, 1.813, 22.106], [9.815, 3.346, 19.514], [2.749, 2.281, 17.808], [0.948, 8.423, 23.567], [9.466, 8.592, 19.491], [0.949, 5.622, 23.624], [2.908, 3.892, 15.68], [2.871, 4.906, 17.354], [4.191, 1.938, 19.984], [6.198, 5.945, 21.803], [7.951, 8.43, 23.562], [6.194, 3.224, 21.624], [2.7, 5.942, 21.81], [2.884, 8.632, 19.515], [7.949, 7.062, 22.089], [1.305, 10.139, 16.169], [4.45, 5.626, 23.625], [6.177, 7.248, 17.962], [2.698, 9.72, 23.199], [9.812, 2.213, 17.808], [8.156, 0.92, 18.266], [0.944, 3.179, 23.581], [4.507, 7.293, 19.989], [8.996, 7.711, 17.734], [0.95, 1.972, 19.855], [6.2, 8.475, 21.61], [7.755, 9.796, 19.391], [0.886, 7.72, 19.741], [5.971, 4.893, 17.138], [1.032, 4.512, 19.462], [9.002, 4.89, 18.497], [4.452, 8.429, 23.562], [4.714, 9.691, 19.237], [4.48, 5.978, 18.203], [2.698, 11.197, 21.815], [1.717, 5.097, 14.642], [8.245, 2.051, 19.911], [4.449, 7.061, 22.09], [1.036, 1.08, 17.822], [6.394, 10.146, 12.998], [9.977, 5.518, 14.41], [9.256, 1.782, 12.165], [0.098, 6.649, 16.126], [6.263, 1.189, 17.828], [1.029, 6.161, 17.998], [5.638, 1.316, 10.385], [1.386, 2.446, 15.528], [6.66, 4.608, 13.17], [7.962, 5.402, 15.588], [3.233, 10.694, 14.2], [3.94, 10.588, 16.367], [2.241, 10.329, 12.135], [4.208, 4.725, 19.608], [3.058, 6.606, 13.604], [8.021, 0.672, 13.592], [2.904, 8.236, 15.126], [9.935, 8.812, 16.007], [4.52, 2.513, 15.631]]}, "run_times": ["melt and quench of 2 cells with the learned potential PET-MAD, 64 runs (163 atoms): 2,871 to 4,697 s each on 4 vCPUs (AMD EPYC).", "r²SCAN relaxation in VASP, 126 runs (163 atoms): 988 to 4,144 s each on 16 vCPUs (AMD EPYC, Intel Xeon).", "HSE06 single point in VASP, 4 runs (163 atoms): 1,244 to 1,640 s each on 16 vCPUs (AMD EPYC, Intel Xeon)."]}